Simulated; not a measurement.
{"series": "recombinative desorption, as the reaction changes (crystal: Si₀.₅Ge₀.₅; face: (001)-2×1; cover of the other sites: H; site: the two atoms of one dimer; site's atoms: Si and Ge; strain: that of growth on Si)", "what_changes": "the reaction", "about": "These values are gathered from the members' own records, and the series may have further members that aren't given here. A pair of members is compared in the methods that have both. The methods disagree on it if two put it in opposite orders, each by more than any stated margin, and it's otherwise too close to tell if one is within that margin. Signs are counted likewise. A percentage is null where the mean size is within the margin. Agreement between methods doesn't show that they're right.", "quantities": [{"quantity": "the largest rise on the whole way from the reactants to the products, any desorption included, in eV", "methods_and_checks": ["Plane-wave PAW DFT on slabs in the DFT code, with no zero-point terms. A learned potential proposed the structures, r²SCAN+rVV10 converged them, and any other method is a single point on those. This sort of step missed our check against measurements. Against 6 measured barriers to the desorption of H₂ from Si, Ge and diamond, and of HCl and HBr from Ge, with zero-point terms added and the lowest of our mechanisms for each, r²SCAN+rVV10 was off by 0.33 eV on average (15% of their mean size), and too high in 4. On the same structures the error was 0.34 eV (15%) in HSE06-D3(BJ), 0.43 eV (19%) in rev-vdW-DF2, 0.49 eV (21%) in RPBE. Of 8 differences over 0.3 eV between those cases, r²SCAN+rVV10 had the right sign in 8, and was off by 0.63 eV (39%) on average. Most of the references rest on desorption peaks with an assumed prefactor, and are uncertain by about 15%. The largest misses, on diamond, are each for one mechanism. RPBE has no dispersion term, so can put a state that dispersion binds, as it does a large adsorbed molecule, far too high. The methods' agreement is therefore also counted without it. A value “on a cluster” is a hybrid's on the slab, corrected to the named method on a cluster that is cut from it, and so isn't independent of that hybrid's."], "members": [{"member": "Cl* + H* → HCl(g), at the two atoms of one dimer (Si–Cl and Ge–H)", "note": "No saddle was found.", "r²SCAN+rVV10": 2.63, "HSE06-D3(BJ)": 2.59, "rev-vdW-DF2": 2.24, "RPBE": 1.92, "ωB97M-V on a cluster": 2.68}, {"member": "H* + H* → H₂(g), at the two atoms of one dimer (Si–H and Ge–H)", "note": "Its own record lists a doubt.", "r²SCAN+rVV10": 2.24, "HSE06-D3(BJ)": 2.23, "rev-vdW-DF2": 1.98, "RPBE": 2.01, "ωB97M-V on a cluster": 2.44}], "agreement": {"margin": 0.03, "all methods but RPBE and ωB97M-V on a cluster": {"on_each_member's_sign": {"agree": 2, "disagree": 0}, "on_each_pair's_order": {"agree": 1, "disagree": 0}}, "all methods": {"on_each_member's_sign": {"agree": 2, "disagree": 0}, "on_each_pair's_order": {"agree": 0, "disagree": 1}}, "HSE06-D3(BJ) against r²SCAN+rVV10": {"on_each_member's_sign": {"agree": 2, "disagree": 0}, "on_each_pair's_order": {"agree": 1, "disagree": 0}, "mean_difference": -0.025, "mean_absolute_difference_as_percent_of_the_mean_size": 1.0, "mean_absolute_difference_in_changes_between_members_as_percent_of_their_mean_size": 7.7}, "rev-vdW-DF2 against r²SCAN+rVV10": {"on_each_member's_sign": {"agree": 2, "disagree": 0}, "on_each_pair's_order": {"agree": 1, "disagree": 0}, "mean_difference": -0.325, "mean_absolute_difference_as_percent_of_the_mean_size": 13.3, "mean_absolute_difference_in_changes_between_members_as_percent_of_their_mean_size": 33.3}, "RPBE against r²SCAN+rVV10": {"on_each_member's_sign": {"agree": 2, "disagree": 0}, "on_each_pair's_order": {"agree": 0, "disagree": 1}, "mean_difference": -0.47, "mean_absolute_difference_as_percent_of_the_mean_size": 19.3, "mean_absolute_difference_in_changes_between_members_as_percent_of_their_mean_size": 123.1}, "ωB97M-V on a cluster against r²SCAN+rVV10": {"on_each_member's_sign": {"agree": 2, "disagree": 0}, "on_each_pair's_order": {"agree": 1, "disagree": 0}, "mean_difference": 0.125, "mean_absolute_difference_as_percent_of_the_mean_size": 5.1, "mean_absolute_difference_in_changes_between_members_as_percent_of_their_mean_size": 38.5}}}, {"quantity": "the reaction energy, in eV", "methods_and_checks": ["Plane-wave PAW DFT on slabs in the DFT code, with no zero-point terms. A learned potential proposed the structures, r²SCAN+rVV10 converged them, and any other method is a single point on those. This sort of step missed our check against measurements. Against 6 measured barriers to the desorption of H₂ from Si, Ge and diamond, and of HCl and HBr from Ge, with zero-point terms added and the lowest of our mechanisms for each, r²SCAN+rVV10 was off by 0.33 eV on average (15% of their mean size), and too high in 4. On the same structures the error was 0.34 eV (15%) in HSE06-D3(BJ), 0.43 eV (19%) in rev-vdW-DF2, 0.49 eV (21%) in RPBE. Of 8 differences over 0.3 eV between those cases, r²SCAN+rVV10 had the right sign in 8, and was off by 0.63 eV (39%) on average. Most of the references rest on desorption peaks with an assumed prefactor, and are uncertain by about 15%. The largest misses, on diamond, are each for one mechanism. RPBE has no dispersion term, so can put a state that dispersion binds, as it does a large adsorbed molecule, far too high. The methods' agreement is therefore also counted without it. A value “on a cluster” is a hybrid's on the slab, corrected to the named method on a cluster that is cut from it, and so isn't independent of that hybrid's."], "members": [{"member": "Cl* + H* → HCl(g), at the two atoms of one dimer (Si–Cl and Ge–H)", "r²SCAN+rVV10": 2.63, "HSE06-D3(BJ)": 2.59, "rev-vdW-DF2": 2.24, "RPBE": 1.92, "ωB97M-V on a cluster": 2.68}, {"member": "H* + H* → H₂(g), at the two atoms of one dimer (Si–H and Ge–H)", "note": "Its own record lists a doubt.", "r²SCAN+rVV10": 1.77, "HSE06-D3(BJ)": 1.76, "rev-vdW-DF2": 1.38, "RPBE": 1.25, "ωB97M-V on a cluster": 1.86}], "agreement": {"margin": 0.03, "all methods but RPBE and ωB97M-V on a cluster": {"on_each_member's_sign": {"agree": 2, "disagree": 0}, "on_each_pair's_order": {"agree": 1, "disagree": 0}}, "all methods": {"on_each_member's_sign": {"agree": 2, "disagree": 0}, "on_each_pair's_order": {"agree": 1, "disagree": 0}}, "HSE06-D3(BJ) against r²SCAN+rVV10": {"on_each_member's_sign": {"agree": 2, "disagree": 0}, "on_each_pair's_order": {"agree": 1, "disagree": 0}, "mean_difference": -0.025, "mean_absolute_difference_as_percent_of_the_mean_size": 1.1, "mean_absolute_difference_in_changes_between_members_as_percent_of_their_mean_size": 3.5}, "rev-vdW-DF2 against r²SCAN+rVV10": {"on_each_member's_sign": {"agree": 2, "disagree": 0}, "on_each_pair's_order": {"agree": 1, "disagree": 0}, "mean_difference": -0.39, "mean_absolute_difference_as_percent_of_the_mean_size": 17.7, "mean_absolute_difference_in_changes_between_members_as_percent_of_their_mean_size": 0.0}, "RPBE against r²SCAN+rVV10": {"on_each_member's_sign": {"agree": 2, "disagree": 0}, "on_each_pair's_order": {"agree": 1, "disagree": 0}, "mean_difference": -0.615, "mean_absolute_difference_as_percent_of_the_mean_size": 28.0, "mean_absolute_difference_in_changes_between_members_as_percent_of_their_mean_size": 22.1}, "ωB97M-V on a cluster against r²SCAN+rVV10": {"on_each_member's_sign": {"agree": 2, "disagree": 0}, "on_each_pair's_order": {"agree": 1, "disagree": 0}, "mean_difference": 0.07, "mean_absolute_difference_as_percent_of_the_mean_size": 3.2, "mean_absolute_difference_in_changes_between_members_as_percent_of_their_mean_size": 4.7}}}]}